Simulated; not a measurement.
{"conductor": "Mo (bcc)", "boundary": "Σ9 (221)[1-10] symmetric tilt boundary", "disorientation_deg": 38.9, "guest": "B", "series": ["The resistance that guests add to the Σ9 (221)[1-10] symmetric tilt boundary of Mo (bcc)", "The resistance that B adds to conductors' grain boundaries"], "method": "Landauer transmission at zero bias between two semi-infinite perfect crystals, from plane-wave PAW DFT in our DFT code, in r²SCAN, PBEsol and LAK (the meta-GGA of Lebeda, Aschebrock and Kümmel), all on one structure. The junction's potential comes from a slab of 96 atoms, with about 15 Å or more of each crystal, k-points that span 38 Å or more, a Gaussian smearing of 0.1 eV and no search for lower electronic states. Each crystal's potential comes from a bulk run of its own. The plane waves fade out smoothly around 450 eV in r²SCAN, 300 eV in PBEsol and 570 eV in LAK. The conductance per area, G, is averaged over the electrons' energies at 300 K, with the atoms at rest, and is summed over 858 inequivalent k-points in r²SCAN, which the program refined. With G₁ and G₂ the perfect crystals' ballistic conductances, the specific resistance is 1/G − (1/G₁ + 1/G₂)/2, a formula that takes the arriving electrons' directions to be randomised. 1 fΩ m² is 10⁻¹⁵ Ω m². Those sizes and methods are of the cell with 3.36 guests per nm². The clean boundary has the same cutoffs, in its own repeat.", "structure_found_by": "The clean boundary is flat, ordered and at 0 K. 2,427 trials on interatomic potentials, ranked by the learned potential PET-MAD, proposed its forms. r²SCAN relaxed the best in a periodic bicrystal, whose boundaries are about 13 Å apart, and this is the lowest that ended soundly, or the simplest that ties with it. It was then set between two perfect crystals at r²SCAN's lattice, which were held at the offset of that bicrystal's grains, and r²SCAN relaxed the 20 Å between them again, in a slab with about 7 Å or more of each. At 1.12 guests per nm², a learned potential proposed the guest's sites, r²SCAN relaxed 8 of them, and the lowest sound one was taken. Each denser cell starts from that site in a smaller repeat, with no new search, so it needn't be the lowest form at its coverage, and whether it would form wasn't calculated. Every cell was relaxed as a bicrystal with guests at one of its two boundaries, whose grains could part and slide, and then between perfect crystals as the clean one was. The guests are an ordered array, and not a random one. The dilute guest had no moment over 0.1 μB, so no cell has spin.", "tests": "On 15 ordered grain boundaries in 11 conductors, 25 Å of each crystal in the slab changed the resistance by at most 0.5%. Relaxing a region about 10 Å thicker around each of those boundaries changed its resistance by at most 2%. As a second code, SIESTA with TBtrans repeated 200 of our smaller ordered boundaries in PBEsol, on the same structures and by the same formula. Of those, 95 had a guest, and 183 were drawn at random. It gave no result on 2 more. Our DFT code's whole resistance differed from SIESTA's by a median 1.3%, and by at most 20%. In seven null tests, in which the guest was the host's own atom in a shaken supercell, the resistance came within 1.5% of the clean boundary's, and our margin for a real change is twice that. Without the refined run, what the guests add in the main method moved by a median 0.2% of the clean boundary's resistance, and by at most 3%, in 51 cells of 19 cases. A null test at copper's coherent twin was then 3.6% off, so without that run the margin is 7% at a boundary that reflects under a tenth.", "lab_check": "We found no usable measurement of what a known amount of an impurity adds to a boundary's resistance. On elemental metals' clean boundaries this method missed its lab check, as in earlier studies, since real polycrystals resisted up to several times as much.", "the_dilute_site": {"about": "In r²SCAN, PBEsol and RPBE, on r²SCAN's structures, scaled to each method's lattice, at a fixed length and at 0 K. A negative energy favours the boundary over the guest's lowest site in the bulk. In 20 tests, twice the area moved such an energy by about 0.04 eV on average (3 to 6% of the mean size), and by 0.2 eV at most. The lab check above isn't of these energies.", "sort": "an added atom", "distance_from_the_boundary's_plane_A": 0.77, "segregation_energy_eV": {"r²SCAN": -2.95, "PBEsol": -2.9, "RPBE": -2.6}}, "by_coverage": [{"guests_per_nm2": 1.12, "guests'_spacing_along_their_rows_and_between_those_A": [9.5, 9.4], "doubts": ["Some of these results are doubtful; see the notes after them."], "results": {"r²SCAN": {"specific_resistance_fOhm_m2": 0.952, "conductance_per_fOhm_m2": 0.5595, "perfect_crystal's_ballistic_conductance_per_fOhm_m2": 1.2, "percent_of_channels_reflected": 53.2, "program's_estimate_of_the_k_sum's_error_in_the_conductance_percent": 0.8}, "PBEsol": {"specific_resistance_fOhm_m2": 0.884, "conductance_per_fOhm_m2": 0.5914, "perfect_crystal's_ballistic_conductance_per_fOhm_m2": 1.24, "percent_of_channels_reflected": 52.3, "program's_estimate_of_the_k_sum's_error_in_the_conductance_percent": 0.9}, "LAK": {"specific_resistance_fOhm_m2": 1.03, "conductance_per_fOhm_m2": 0.5253, "perfect_crystal's_ballistic_conductance_per_fOhm_m2": 1.15, "percent_of_channels_reflected": 54.4, "program's_estimate_of_the_k_sum's_error_in_the_conductance_percent": 0.8}}, "clean_boundary's_specific_resistance_fOhm_m2": {"r²SCAN": 0.894, "PBEsol": 0.846, "LAK": 0.944}, "added_resistance_fOhm_m2": {"r²SCAN": 0.058, "PBEsol": 0.038, "LAK": 0.091}, "added_as_percent_of_the_clean": {"r²SCAN": 7, "PBEsol": 5, "LAK": 10}, "agreement": "All 3 methods with a value have it raise the resistance, by 5% to 10%.", "in_r²SCAN": {"guest's_neighbours_within_1.25_times_its_shortest_bonds_A": {"Mo": [2.21, 2.3, 2.31, 2.49, 2.7, 2.7, 2.71, 2.71, 2.72, 2.72]}, "widening_over_the_clean_boundary_A": 0.06, "grains'_slide_from_the_start_A": 0.18, "largest_change_in_a_distance_under_3.5_A_from_the_start_A": 0.11, "guest's_Bader_charge_e": -0.91}, "notes_on_the_results": {"doubts": ["In r²SCAN and PBEsol and LAK this cell or the clean one lacks the second, refined self-consistent run, so their difference is less sure."]}}, {"guests_per_nm2": 3.36, "guests'_spacing_along_their_rows_and_between_those_A": [4.5, 6.7], "doubts": ["Some of these results are doubtful; see the notes after them."], "results": {"r²SCAN": {"specific_resistance_fOhm_m2": 1.09, "conductance_per_fOhm_m2": 0.5183, "perfect_crystal's_ballistic_conductance_per_fOhm_m2": 1.2, "percent_of_channels_reflected": 56.7, "program's_estimate_of_the_k_sum's_error_in_the_conductance_percent": 0.7}, "PBEsol": {"specific_resistance_fOhm_m2": 1.0, "conductance_per_fOhm_m2": 0.5532, "perfect_crystal's_ballistic_conductance_per_fOhm_m2": 1.24, "percent_of_channels_reflected": 55.4, "program's_estimate_of_the_k_sum's_error_in_the_conductance_percent": 0.8}, "LAK": {"specific_resistance_fOhm_m2": 1.22, "conductance_per_fOhm_m2": 0.4783, "perfect_crystal's_ballistic_conductance_per_fOhm_m2": 1.15, "percent_of_channels_reflected": 58.4, "program's_estimate_of_the_k_sum's_error_in_the_conductance_percent": 0.8}}, "clean_boundary's_specific_resistance_fOhm_m2": {"r²SCAN": 0.894, "PBEsol": 0.846, "LAK": 0.944}, "added_resistance_fOhm_m2": {"r²SCAN": 0.201, "PBEsol": 0.155, "LAK": 0.277}, "added_as_percent_of_the_clean": {"r²SCAN": 23, "PBEsol": 18, "LAK": 29}, "agreement": "All 3 methods with a value have it raise the resistance, by 18% to 29%.", "in_r²SCAN": {"guest's_neighbours_within_1.25_times_its_shortest_bonds_A": {"Mo": [2.25, 2.27, 2.39, 2.4, 2.61, 2.69, 2.69, 2.76, 2.81]}, "widening_over_the_clean_boundary_A": 0.17, "grains'_slide_from_the_start_A": 0.53, "largest_change_in_a_distance_under_3.5_A_from_the_start_A": 0.5, "guest's_Bader_charge_e": -0.89}, "notes_on_the_results": {"doubts": ["From its start at the searched site the grains slid by 0.5 Å, and neighbours' distances changed by up to 0.5 Å. So the boundary has changed its form, and the added resistance includes that.", "In r²SCAN and PBEsol and LAK this cell or the clean one lacks the second, refined self-consistent run, so their difference is less sure."]}}], "the_boundary": {"about": "In r²SCAN, for the clean boundary in the periodic bicrystal. A bond joins atoms within 3.8 Å. An atom is disturbed if its neighbours lie, as a root mean square, over a tenth of the shortest bond from their places in either grain.", "lattice_constants_A": [3.151, 3.151, 3.151], "energy_J_m2": 2.258, "excess_volume_A3_per_A2": 0.25, "repeat's_area_A2": 29.8, "the_boundary's_plane_is": "no mirror or glide plane", "disturbed_atoms_per_nm2": 33.6, "net_bonds_missing_per_nm2": 13.4, "shortest_distances_A": {"bicrystal": {"Mo–Mo": 2.41}, "bulk": {"Mo–Mo": 2.73}}}, "structure_at_3.36_guests_per_nm2": {"guest's_place_among_the_atoms_between_counted_from_0": 18, "repeat_in_the_plane_A": [[4.4559, 0.0, 0.0], [2.2279, 6.6838, 0.0]], "lower_crystal": {"fills_the_heights_below_A": 3.024, "vectors_A": [[-4.4559, 0.0, 0.0], [-2.2279, -6.6838, 0.0], [-2.2279, -1.4853, 0.5251]], "atoms_A": [["Mo", 2.237, 1.35, 6.437]]}, "atoms_between_A": [["Mo", 4.466, 3.575, 3.29], ["Mo", 2.237, 2.095, 3.812], ["Mo", 4.466, 0.611, 4.337], ["Mo", 4.467, 5.809, 4.859], ["Mo", 2.238, 4.326, 5.387], ["Mo", 4.465, 2.842, 5.913], ["Mo", 2.239, 1.356, 6.434], ["Mo", 2.24, 6.539, 6.957], ["Mo", 4.464, 5.07, 7.486], ["Mo", 2.234, 3.577, 8.023], ["Mo", 4.47, 2.1, 8.504], ["Mo", 2.252, 0.591, 9.073], ["Mo", 2.234, 5.79, 9.601], ["Mo", 4.45, 4.332, 10.091], ["Mo", 2.256, 2.802, 10.71], ["Mo", 4.499, 1.36, 10.939], ["Mo", 4.371, 6.477, 12.203], ["Mo", 2.137, 5.045, 12.159], ["B", 4.439, 3.43, 12.154], ["Mo", 4.259, 1.374, 13.365], ["Mo", 2.047, 2.816, 13.637], ["Mo", 4.304, 4.341, 14.225], ["Mo", 2.068, 5.799, 14.72], ["Mo", 2.051, 0.593, 15.252], ["Mo", 4.287, 2.099, 15.817], ["Mo", 2.066, 3.578, 16.302], ["Mo", 4.291, 5.071, 16.832], ["Mo", 6.517, 6.543, 17.361], ["Mo", 2.061, 1.355, 17.881], ["Mo", 4.291, 2.839, 18.411], ["Mo", 2.062, 4.324, 18.935], ["Mo", 4.29, 5.809, 19.466], ["Mo", 4.29, 0.615, 19.98], ["Mo", 2.063, 2.101, 20.517], ["Mo", 4.29, 3.584, 21.035], ["Mo", 2.062, 5.066, 21.568], ["Mo", 4.29, 6.552, 22.077], ["Mo", 4.29, 1.346, 22.61]], "upper_crystal": {"fills_the_heights_above_A": 22.87, "vectors_A": [[4.4559, 0.0, 0.0], [2.2279, 6.6838, 0.0], [2.2279, 1.4853, 0.5251]], "atoms_A": [["Mo", 4.29, 5.806, 19.457]]}}, "run_times": ["r²SCAN relaxation between two leads, in our DFT code (63 atoms): 13 s on one H200.", "r²SCAN relaxation of a bicrystal and its third vector, in our DFT code, 2 runs (144 to 145 atoms): 137 to 505 s each on 32 vCPUs (AMD EPYC 9755).", "r²SCAN relaxation between two leads, in our DFT code, 2 runs (64 to 187 atoms): 190 to 554 s each on 32 vCPUs (AMD EPYC 9755, Intel Xeon).", "r²SCAN transmission in our DFT code, 3 runs (95 to 283 atoms): 70 to 736 s each on one H100.", "PBEsol transmission in our DFT code, 3 runs (95 to 283 atoms): 64 to 494 s each on one H100.", "LAK transmission in our DFT code, 3 runs (95 to 283 atoms): 82 to 747 s each on one H100.", "r²SCAN relaxation of a bicrystal and its third vector, in our DFT code, 2 runs (48 to 49 atoms): 133 to 273 s each on 16 vCPUs (AMD EPYC 9755, Intel Xeon)."]}